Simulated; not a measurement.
{"formula": "CsCeIn2Cl6", "space_group": "R3", "property": "magnetic ordering temperature, exchange couplings and magnons", "method": {"name": "r²SCAN+U (U = 1 eV on Ce) fit to collinear orders' energies, with a classical Monte Carlo", "program": "The DFT code and UppASD 6.0.2", "known_error": "Our tests had too few crystals with such spins to give its error."}, "notes": ["These values belong to the calculated collinear order, which may well not be the real one, and another order would have others.", "The couplings are from the energies of collinear orders, with the relaxed crystal held. 10 runs were made, in cells of up to 40 atoms. The k-meshes have 12 to 18 points.", "The remaining notes are on the crystal's structure and ground state.", "In our tests on UO₂, CeO₂ and CeF₃, the gap in r²SCAN+U was about 1 to 3 eV too narrow (against the measured gaps in Chen and Kaltsoyannis, J. Phys. Chem. C 126, 11426, 2022; Lukens et al., Chemical Science, 2023; and Itoh et al., Journal of Luminescence, 2009).", "r²SCAN+U can choose the wrong magnetic order, or give one to a crystal that really has none."], "caution": "Some of these results are doubtful; see the notes after them.", "values": {"curie_temperature_K": null}, "structure": {"cell": {"a": 8.114, "c": 19.482}, "sites": [["Cs", "3a", 0, 0, 0], ["Ce", "3a", 0, 0, 0.4753], ["In", "3a", 0, 0, 0.2652], ["In", "3a", 0, 0, 0.7783], ["Cl", "9b", 0.0146, 0.6152, 0.2107], ["Cl", "9b", 0.0369, 0.2728, 0.3783]], "relaxed_in": "r²SCAN+U (U = 1 eV on Ce)", "starting_structure": "a calculated one from the Alexandria database"}, "ground_state": {"method": "r²SCAN+U", "program": "dft", "energy_above_hull_meV_per_atom": 59, "magnetic_order": "ferromagnetic", "kind_of_order_is_decided_in_this_method": false}, "notes_on_the_results": {"notes": ["The fit is too poor for any of the figures below to be given as a value. Such a misfit comes from couplings of more than two spins, from orbitals that are filled differently in different orders, or from longer couplings than could be fitted.", "They are fitted to E = −Σ J e·e over pairs of unit vectors, so a positive J favours parallel spins. There are 2 couplings, out to 8.1 Å, which take in those of longer bonds. The fit misses the energies by 0.00 meV per spin, where those energies span 0.00 meV per spin. The spins are Ce 1.0 μB, by the orders' net moments. Spin–orbit coupling is left out, and the functional describes the f moments of Ce badly, so what follows may be far from the truth.", "No coupling reaches 0.01 meV, so its spins are as good as free, and there are no values.", "The remaining notes are on the crystal's structure and ground state.", "The magnetic order is undecided, since the lowest states are too close to rank with confidence. The spins lie 8.0 Å or more apart and hardly couple, so they would be paramagnetic at all but the lowest temperatures."]}, "run_times": {"this_property": ["r²SCAN+U single point, 8 runs (spin-polarised): from 25 s (20 atoms, 18 k-points) to 2.3 min (40 atoms, 12 k-points) on 16 vCPUs (AMD EPYC), summing to 9.5 min.", "r²SCAN+U single point, 2 runs (20 atoms, 16 k-points, spin-polarised): 36 to 66 s each on 4 vCPUs (AMD EPYC).", "Together these used 2.7 vCPU-hours."]}}